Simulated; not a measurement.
{"formula": "MgGeP2", "space_group": "P-4m2", "property": "Seebeck coefficient against doping and temperature", "of": {"carriers": "electrons"}, "method": {"name": "Boltzmann equation at a constant relaxation time, on r²SCAN's bands with spin–orbit coupling", "program": "The DFT code and BoltzTraP2 26.3.1", "known_error": "In our tests on 18 doped crystals with gaps under 1 eV in r²SCAN, it missed 76 measured coefficients by 24 μV/K in the median, and nine in ten by under 100."}, "notes": ["BoltzTraP2 interpolated the bands from 411 k-points that symmetry leaves distinct, and misses further points near the edges by about 1 meV.", "The undoped values hang on the gap, and the coefficient above all on the assumption that electrons and holes have the same relaxation time. At 300 K they hold only for a perfect crystal, since a real one's defects can outnumber so few carriers. At 300 K the coefficient can be tens of μV/K off, since the sums count no state over 18 kT from the Fermi level.", "Each mass is that of one parabolic band with as many electrons and the same conductivity or Seebeck coefficient. Those are of the electrons alone, and count the undoped crystal's own among them.", "The values without an axis are for grains of all orientations side by side.", "While one sign of carrier conducts, the coefficient depends on how the relaxation time changes with energy, and not on its length. The second set of values has scattering in proportion to the density of states, which in doped crystals missed measurements by more, nearly always falling short, and sometimes had the wrong sign.", "Doping only moves the Fermi level in the static crystal's bands, which is crude at 10²¹ per cm³. Phonon drag and polarons are left out, and whether the crystal can be so doped or so heated isn't calculated."], "caution": "Some of these results are doubtful; see the notes after them.", "structure": {"cell": {"a": 3.85, "c": 5.927}, "sites": [["Mg", "1a", 0, 0, 0], ["Ge", "1c", 0.5, 0.5, 0.5], ["P", "2g", 0, 0.5, 0.2693]], "relaxed_in": "r²SCAN", "starting_structure": "a calculated one from the Materials Project"}, "values": {"net_doping_per_cm3": [1e+18, 1e+19, 1e+20, 1e+21], "seebeck_coefficient_microvolt_per_K": {"300 K": [-383, -195, -63, null], "600 K": [-411, -284, -120, null], "900 K": [-183, -279, -172, -92]}, "seebeck_coefficient_with_scattering_by_density_of_states_microvolt_per_K": {"300 K": [-326, -146, -30, null], "600 K": [-403, -225, -66, null], "900 K": [-312, -257, -99, 4]}, "seebeck_coefficient_by_axis_microvolt_per_K": {"a": {"300 K": [-384, -196, -64, null], "600 K": [-400, -285, -122, null], "900 K": [-144, -268, -174, -96]}, "c": {"300 K": [-381, -193, -61, null], "600 K": [-442, -280, -116, null], "900 K": [-312, -308, -165, -80]}}, "conductivity_over_relaxation_time_1e18_per_ohm_m_s": {"300 K": [0.14, 1.4, 12, null], "600 K": [0.15, 1.3, 12, null], "900 K": [0.82, 1.5, 11, 76]}, "conductivity_over_relaxation_time_by_axis_1e18_per_ohm_m_s": {"a": {"300 K": [0.15, 1.5, 13, null], "600 K": [0.17, 1.4, 13, null], "900 K": [0.94, 1.6, 12, 87]}, "c": {"300 K": [0.12, 1.1, 9.8, null], "600 K": [0.12, 1.0, 9.3, null], "900 K": [0.57, 1.1, 8.5, 53]}}, "undoped_seebeck_coefficient_microvolt_per_K": {"300 K": -462, "600 K": -225, "900 K": -155}, "undoped_seebeck_coefficient_with_scattering_by_density_of_states_microvolt_per_K": {"300 K": -939, "600 K": -474, "900 K": -318}, "undoped_seebeck_coefficient_by_axis_microvolt_per_K": {"a": {"300 K": -380, "600 K": -169, "900 K": -112}, "c": {"300 K": -712, "600 K": -408, "900 K": -305}}, "undoped_conductivity_over_relaxation_time_1e18_per_ohm_m_s": {"300 K": 9.9e-05, "600 K": 0.071, "900 K": 0.78}, "undoped_conductivity_over_relaxation_time_by_axis_1e18_per_ohm_m_s": {"a": {"300 K": 0.00011, "600 K": 0.082, "900 K": 0.9}, "c": {"300 K": 7.3e-05, "600 K": 0.05, "900 K": 0.53}}, "undoped_carriers_of_each_sign_per_cm3": {"300 K": 540000000000000.0, "600 K": 4.2e+17, "900 K": 5.1e+18}, "fermi_level_above_the_conduction_band_bottom_eV": {"300 K": [-0.05, 0.02, 0.17, null], "600 K": [-0.15, -0.03, 0.15, null], "900 K": [-0.15, -0.09, 0.12, 0.49]}, "conductivity_mass_in_electron_masses": {"300 K": [0.2, 0.21, 0.23, null], "600 K": [0.22, 0.22, 0.25, null], "900 K": [0.24, 0.24, 0.26, 0.37]}, "seebeck_mass_in_electron_masses": {"300 K": [0.42, 0.43, 0.46, null], "600 K": [0.45, 0.45, 0.49, null], "900 K": [0.49, 0.5, 0.54, 1.1]}, "highest_power_factor_over_relaxation_time_1e10_W_per_m_K2_s": {"300 K": 6.5, "600 K": 29, "900 K": 64}, "doping_at_that_power_factor_per_cm3": {"300 K": 8e+20, "600 K": 9e+20, "900 K": 1e+21}, "seebeck_coefficient_at_that_power_factor_microvolt_per_K": {"300 K": -31, "600 K": -64, "900 K": -92}, "with_a_coefficient_of_at_least_100_microvolt_per_K": {"highest_power_factor_over_relaxation_time_1e10_W_per_m_K2_s": {"300 K": 5.8, "600 K": 17, "900 K": 50}, "doping_at_that_power_factor_per_cm3": {"300 K": 2e+19, "600 K": 1e+20, "900 K": 6e+20}, "seebeck_coefficient_at_that_power_factor_microvolt_per_K": {"300 K": -134, "600 K": -120, "900 K": -101}}, "gap_of_these_bands_eV": 0.56}, "ground_state": {"method": "r²SCAN", "program": "dft", "energy_above_hull_meV_per_atom": 72, "magnetic_order": "none"}, "notes_on_the_results": {"notes": ["The undoped crystal's own electrons and holes change the coefficient by 10 μV/K or more up to 10¹⁸ per cm³ at 600 K and up to 10¹⁹ at 900 K, and the second set's often at heavier doping and lower temperature too. Those values hang on the gap, and on giving electrons and holes the same relaxation time. r²SCAN usually makes a gap too narrow. HSE06 gives these bands a gap of 1.01 eV.", "The bands have a gap of 0.56 eV, against a gap of 0.57 eV without spin–orbit coupling.", "Within 0.3 eV of their bottom, the conduction bands have minima at R (2 valleys) and at Γ (one valley, 0.01 eV higher). Valleys with a barrier of under 15 meV between them count as one.", "A null Seebeck coefficient at one doping is where the Fermi level would lie over 0.5 eV beyond the gap, which wasn't calculated.", "The highest power factor is sought among the dopings of 10¹⁷ to 10²¹ per cm³ that give the coefficient the carriers' own sign, and leave the Fermi level within 0.5 eV of the gap. At 300, 600 and 900 K it is still rising at one of those limits. At 300, 600 and 900 K its coefficient is under 100 μV/K in size, so the carriers' own conduction of heat would leave a poor thermoelectric.", "The remaining notes are on the crystal's structure and ground state.", "Another structure of this formula, one from the Materials Project in space group I-42d, lies 68 meV per atom below the crystal.", "At its size, the gap in r²SCAN is typically 20 to 40% too narrow, by our tests, and can be under half the real one."]}, "run_times": {"this_property": ["r²SCAN+SOC single point with band energies, 2 runs (4 atoms, 192 k-points): 18 s (bands at 54 k-points) and 22 s (bands at 51 k-points) on 4 vCPUs (Intel Xeon).", "r²SCAN+SOC single point with band energies, 2 runs (4 atoms, 192 k-points): 4 s (bands at 115 k-points) and 16 s (bands at 223 k-points) on 16 vCPUs.", "BoltzTraP2, band interpolation and Boltzmann transport (4 atoms, 10 bands, 411 irreducible k-points): 20 s on 4 vCPUs (AMD EPYC).", "BoltzTraP2, band interpolation and search for valleys (4 atoms, 10 bands, 411 irreducible k-points): 18 s on 4 vCPUs (AMD EPYC).", "Together these used 11 vCPU-minutes."]}}